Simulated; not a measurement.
{"formula": "Ba4Mg6F19", "space_group": "I23", "property": "optical response and colour of a metal", "method": {"name": "r²SCAN", "program": "dft", "known_error": "In our tests on 21 metals, its reflectance near 633 nm missed the measured one by 4 percentage points in the median, but by 19 to 28 in copper, TiN and AuAl₂, and in an earlier test by 38 in VN."}, "notes": ["The spectrum is that of independent particles, without local fields or spin–orbit coupling. The free electrons' damping isn't calculated, but taken as 0.1 eV. The transitions between bands are smeared by 0.1 eV, and their lifetimes, which would smooth peaks and dips, are left out.", "A reflectance is a flat surface's at normal incidence, and the colour is that of its mirror reflection in daylight. They and ε are means over polarisations. The film is free-standing and has that mean ε, and the sunlight is AM1.5G. The sphere is far smaller than the wavelength, and a value for a range is a mean over photon energy.", "The lowest plasmon is taken as the first energy at which ε₁ rises through zero with an ε₂ under 2, or under 5 if that zero is sharp. The strongest peak of energy loss can lie far higher."], "caution": "The crystal's structure or ground state is in some doubt; see the notes after the results.", "values": {"unscreened_plasma_energy_of_free_electrons_eV": 1.56, "lowest_plasmon_eV": 1.19, "interband_onset_eV": null, "width_of_clear_window_above_plasmon_eV": 8.66, "reflectance_percent": {"450 nm": 1, "550 nm": 2, "633 nm": 3, "650 nm": 2}, "permittivity_at_633_nm": {"ε1": 1.4, "ε2": 0.68}, "interband_ε2": {"0.5 eV": 3.1, "0.75 eV": 3.4, "1 eV": 0.71, "1.25 eV": 0.16, "1.5 eV": 0.79, "2 eV": 0.72, "3 eV": 0.14, "5 eV": 0.05}, "colour_CIELAB": {"L*": 16, "a*": 6, "b*": 12, "C*": 14}, "sunlight_absorbed_by_an_opaque_piece_percent": 86, "daylight_through_a_10_nm_film_percent": 93, "absorption_of_a_small_sphere_in_water_um2_per_um3": {"400 to 700 nm": 4.4, "700 to 1350 nm": 8.8}, "mean_interband_ε2_from_800_to_2500_nm": 1.5}, "structure": {"cell": {"a": 9.458}, "sites": [["Ba", "8c", 0.1666, 0.1666, 0.1666], ["Mg", "12e", 0.1577, 0.5, 0], ["F", "2a", 0, 0, 0], ["F", "12d", 0.3575, 0, 0], ["F", "24f", 0.0255, 0.2922, 0.6578]], "relaxed_in": "r²SCAN", "starting_structure": "a calculated one from the Alexandria database"}, "ground_state": {"method": "r²SCAN", "program": "dft", "energy_above_hull_meV_per_atom": 56, "magnetic_order": "none"}, "notes_on_the_results": {"notes": ["With the transitions between bands, the lowest plasmon lies at 1.19 eV, where the mean ε₁ rises through zero and ε₂, with the free electrons' part, is 0.30.", "Up to 8 eV, the mean ε₂ of the transitions between bands has local peaks of 3.2 at 0.5 eV and 0.84 at 1.6 eV. It is already over 1 at 0.3 eV, the lowest energy that is looked at, so no onset is given. But it falls under 1 higher up. Counting only energies below 5 eV, it stays there longest from 0.97 eV, and that stretch ends at 9.85 eV. It stays under 1 from the plasmon up to 9.85 eV, which is a clear window of 8.66 eV.", "Between 0.5 and 5 eV, a small sphere of it in water absorbs with its most prominent peak at 0.92 eV, where its cross-section for each volume is 41 μm² per μm³ and ε is −2.5 + 1.8i. The sphere's plasmon needs ε₁ near −3.5 and a small ε₂.", "The remaining notes are on the crystal's structure and ground state.", "The ground state's Fermi level lies about 0.8 eV above a gap of about 7.6 eV, with 1 electron between them for every 29 atoms.", "In our runs, under 1% of the halogen-rich crystals that began from a measured structure were metals without moments. So the real crystal may distort, split its valences or take moments, and have a gap, though HSE06 seldom opened one in such a metal's own structure."]}, "run_times": {"this_property": ["r²SCAN single point with independent-particle optics (29 atoms, 6×6×6 k-mesh, 266 bands, k·p interpolation between the k-points): 77 s on 16 vCPUs (AMD EPYC)."]}}